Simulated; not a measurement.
{"formula": "LiMgScF6", "space_group": "P4_2nm", "property": "band gap", "method": {"name": "HSE06, without phonons or spin–orbit coupling, but for the values that name the coupling", "program": "dft"}, "values": {"band_gap_eV": 9.17, "gap_type": "direct", "valence_top_at": "Γ", "conduction_bottom_at": "Γ", "least_direct_gap_eV": 9.17, "band_gap_with_spin_orbit_eV": 9.17}, "structure": {"cell": {"a": 4.704, "c": 9.235}, "sites": [["Li", "2a", 0, 0, 0], ["Mg", "2a", 0, 0, 0.3302], ["Sc", "2a", 0, 0, 0.6659], ["F", "4c", 0.1941, 0.1941, 0.4964], ["F", "4c", 0.1966, 0.1966, 0.1693], ["F", "4c", 0.2022, 0.2022, 0.8284]], "relaxed_in": "r²SCAN", "starting_structure": "a calculated one from the Alexandria database"}, "ground_state": {"method": "r²SCAN", "program": "dft", "energy_above_hull_meV_per_atom": 7, "band_gap_eV": 7.32, "magnetic_order": "none"}, "notes_on_the_results": {"notes": ["Spin–orbit coupling doesn't change the gap in r²SCAN on this structure, and so is taken not to change HSE06's."], "on_the_method": {"known_error": "In our tests on 19 halides to which it gave over 6 eV, HSE06 was 2 eV narrower than the measured gap on average."}}, "run_times": {"this_property": ["HSE06 single point (18 atoms, 32 k-points): 14 s on 16 vCPUs (Intel Xeon).", "r²SCAN+SOC single point with band energies (18 atoms, 75 k-points, with a search for the band edges over many further k-points): 20 s on 16 vCPUs (AMD EPYC).", "Together these used 9.1 vCPU-minutes.", "Of these, the runs added for a study of the band edges with spin–orbit coupling (methods run: r²SCAN+SOC) used 5.3 vCPU-minutes.", "A calculation may also rest on runs that weren't added for it."]}}